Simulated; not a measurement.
{"formula": "NiAu3", "space_group": "P4/mmm", "property": "orbital make-up of the electronic states", "method": {"name": "r²SCAN, with Löwdin's projections of the states", "program": "our DFT code", "known_error": "In our tests on 61 crystals, our DFT code and VASP agreed within 0.05 eV on a centre and 1 point on a share nine times in ten, but another choice of orbitals often changes a share by 10 to 60% of itself, and typically moves a centre by 0.1 eV, or by 0.3 for an early metal's d and 0.7 for a metal's p."}, "notes": ["Our DFT code projects the states on free atoms' orbitals, made orthogonal by Löwdin's method, and our own script averages over energy, so counts and shares are approximate.", "A shell's centre is the mean energy of the middle 80% of its filled states, over all its element's atoms, and its marks are the means around their 10% and 90% points. Its count includes its share of the bonds, so a formally empty shell has one too.", "Energies are from the Fermi level, and states are counted down to −12 eV. A shell may have gaps between its marks, so its centre is a mean and needn't be a level. Weight in a distant band can pull a mark far out, and the centre too.", "Densities of states are of both spins, and are converged to about 5%, except beside narrow peaks and in dips. Those at the Fermi level are averaged over about 0.1 eV, so beside a steep edge they take in its tail.", "The rest of the states lies in shells that aren't named, such as most elements' outer s, or in no orbital, as between the atoms. Most metals' empty p shells aren't projected on, so their neighbours' counts and shares take in part of that weight.", "These states are calculated without spin–orbit coupling, which would split Au 5d."], "caution": "The crystal's structure or ground state is in some doubt; see the notes after the results.", "values": {"filled_shells": {"Ni 3d": {"electrons_per_atom": 8.9, "centre_eV": -1.29, "lower_mark_eV": -3.8, "upper_mark_eV": -0.4}, "Au 5d": {"electrons_per_atom": 9.7, "centre_eV": -4.43, "lower_mark_eV": -6.4, "upper_mark_eV": -2.2}}, "states_at_the_fermi_level_per_eV_per_atom": 0.2, "mean_states_per_eV_per_atom_in_ranges_from_the_fermi_level": {"−1.5 to 0 eV": 1.29, "−0.3 to 0 eV": 0.43, "0 to 0.3 eV": 0.43, "0 to 1.5 eV": 0.35}, "shares_at_the_fermi_level_percent": {"Ni 3d": 53, "Au 5d": 13, "the rest": 34}, "states_at_the_fermi_level_per_eV_per_atom_of_its_element": {"Ni 3d": 0.42, "Au 5d": 0.036}}, "structure": {"cell": {"a": 2.933, "c": 7.307}, "sites": [["Ni", "1a", 0, 0, 0], ["Au", "1b", 0, 0, 0.5], ["Au", "2h", 0.5, 0.5, 0.2206]], "relaxed_in": "r²SCAN", "starting_structure": "a calculated one from the Alexandria database"}, "ground_state": {"method": "r²SCAN", "program": "our DFT code", "energy_above_hull_meV_per_atom": 54, "magnetic_order": "antiferromagnetic"}, "notes_on_the_results": {"notes": ["Within 1.5 eV of the Fermi level the density of states, per eV and atom and averaged over about 0.1 eV, is highest (1.82) at −0.85 eV. It stays above half of that from −1.88 to −0.23 eV, which reaches beyond those 1.5 eV. Within 1.5 eV of the Fermi level it is lowest (0.17) at −0.05 eV.", "The remaining notes are on the crystal's structure and ground state.", "Learned potentials relaxed some other structures of this formula and put them higher, and DFT didn't calculate them, so one may still be lower.", "Only some starts reach its moments, and DFT often gives such a metal moments that the real one lacks, so this one's may not be real."]}, "run_times": {"this_property": ["Our DFT code, r²SCAN single point with density of states (8 atoms, 9×9×9 k-mesh, 17×17×17 k-mesh for the density of states, spin-polarised): 34 s on 16 vCPUs (AMD EPYC)."]}}